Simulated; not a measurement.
{"material": "amorphous SiO₂/largely crystalline HfO₂ with an oxide layer of 50% Ga and 50% Sc", "family": "dipole layers between amorphous silica and largely crystalline hafnia", "design": {"dopant": "Ga", "codopant": "Sc", "share": 50}, "added_cations_1e14_per_cm2": {"Ga": 3.63, "Sc": 3.63}, "method": "Learned potentials made this structure. NEP89 quenched the two films, and PET-MAD relaxed them, and then, with every mass set to 25 u, melted the middle of the stack at 5000 K, held it at 3200 K for 4.5 ps, cooled it to 1400 K in 9 ps and then to 100 K, and relaxed it. r²SCAN at 500 eV (PAW, Γ point, dipole correction) then relaxed it for up to 12 steps, towards 0.12 eV/Å. Atoms tagged 0 stayed where the potentials put them, and those tagged 2 moved as one body. The undoped stacks' and crystalline oxides' values were calculated beforehand in the DFT code, with the same PAW files. A threshold shift is the vacuum step of a blank, which is the same stack with a layer of HfO₂, less this stack's.", "check_against_measurements": "This method missed its check: for six elements, differences between mean shifts were 0.32 V off, where 0.25 was allowed and predicting no change gives 0.44. That supports a large change's direction, and not its size. The other quantities are unchecked. No measured shift was compared for Ga. Measured with Sc alone, in other stacks: −0.05 V for a whole film of its oxide, with fixed charge taken out (Adachi et al., ECS Transactions 11(4), 157, 2007).", "limits": "There is no silicon channel, gate metal or fixed charge, and the layer was put at the interface by hand. The potentials have no explicit long-range electrostatics. PET-MAD's energies favour large dipoles more than r²SCAN's do, so it probably exaggerates differences between layers. The slab's free faces can set its gap. The melt's height is fixed by an assumed volume for each oxide, which the added thickness mostly repeats.", "note": "This is one small glass. Its step scatters from glass to glass by 0.6 to 1.2 V, depending on the layer, so only the mean of many is a prediction. A state's shares are as the DFT code divides it among the atoms, and another division would give other shares.", "zero_of_the_shifts": "The blank only adds HfO₂ to HfO₂, which should shift nothing, yet its vacuum step lies 0.26 ± 0.05 V from that of the stack with no layer, for an unknown cause. So the zero of these shifts is unsure by about that much, and those from the blank were mostly more negative than the measured ones. This layer's mean shift is negative from the blank and positive from the stack with no layer, so the calculation doesn't show which way it moves a threshold.", "threshold_shift_of_all_cells_V": {"mean": -0.052, "standard_error": 0.061, "cells": 126, "mean_from_the_stack_with_no_layer": 0.207}, "r2SCAN": {"vacuum_step_hafnia_less_silica_eV": -1.278, "slab_gap_eV": 4.36, "highest_filled_state_shares": {"Si": 0.0, "O": 0.93, "Hf": 0.02, "Ga": 0.02, "Sc": 0.02}, "lowest_empty_state_shares": {"Si": 0.03, "O": 0.5, "Hf": 0.1, "Ga": 0.21, "Sc": 0.16}, "threshold_shift_V": 0.656, "largest_force_left_eV_per_angstrom": 0.087, "dopants": {"Ga": {"effective_coordination_number": 4.3, "oxygen_bond_angstrom": 1.898, "share_of_its_oxygens_on_Si": 0.19, "share_of_its_oxygens_on_Hf": 0.75}, "Sc": {"effective_coordination_number": 4.55, "oxygen_bond_angstrom": 2.055, "share_of_its_oxygens_on_Si": 0.2, "share_of_its_oxygens_on_Hf": 0.75}}, "Si_O_Si_bridges": 40, "oxygens_on_one_Si": 16, "O_O_bonds": 0}, "structure_from_the_learned_potentials": {"cell_angstrom": [10.5, 10.5, 29.0], "elements": "Si O O Si Si O O O O Si O O O Si O Si O Si O O O O Si O Si Si Si Si O O Si O O O Si Si Si Si O O O O Si O O O Si O O O O O O O O Si O O O O O O O O O Si O Si O Si O Si O O O Hf O O Hf O Hf Hf Hf O O Hf Hf O Hf O O O Hf O Hf O O O O O Hf Hf O O Hf O Hf O O O O O O Hf Hf O O Hf O O O O O Hf O Hf O O O Hf O Hf O O O Hf Hf O O Hf O O O O O Ga O O O O O Sc Sc Ga Ga O O Sc O Sc O O Ga O", "tags": "01111010111010101101110001110011001101001000010100111111110111100010000121221121212121122221121111212221221111211112212212112222221221121211212111111111111111111111", "positions_angstrom": [[6.169, 8.598, 8.656], [9.017, 0.79, 12.979], [10.082, 3.289, 9.647], [8.561, 1.809, 11.835], [7.457, 6.093, 11.938], [3.147, 6.063, 6.896], [2.741, 4.189, 13.611], [7.966, 6.501, 6.153], [5.573, 8.324, 10.153], [6.05, 8.473, 11.709], [8.38, 5.897, 13.221], [3.481, 0.656, 8.316], [7.024, 4.684, 11.284], [1.668, 5.991, 7.587], [4.362, 0.246, 18.236], [1.436, 3.488, 6.287], [1.944, 6.702, 13.968], [1.41, 9.625, 15.282], [7.749, 8.847, 8.847], [6.982, 2.147, 11.949], [4.91, 1.131, 10.348], [1.819, 7.577, 11.549], [9.06, 3.06, 6.633], [9.16, 4.525, 7.278], [2.323, 1.757, 8.504], [10.44, 3.952, 11.066], [6.186, 3.561, 12.073], [0.896, 6.962, 10.358], [2.502, 4.258, 5.274], [5.231, 5.897, 5.496], [8.786, 7.804, 9.587], [3.935, 2.363, 15.084], [0.892, 1.212, 9.026], [1.892, 6.64, 9.066], [5.692, 10.28, 19.107], [2.023, 2.739, 13.075], [6.396, 6.218, 6.64], [1.355, 7.93, 13.064], [6.425, 4.864, 7.578], [9.197, 1.808, 7.666], [6.134, 6.95, 12.36], [5.918, 7.503, 7.496], [6.14, 3.351, 7.001], [2.119, 2.193, 6.952], [5.834, 2.175, 8.07], [2.915, 2.722, 9.68], [3.899, 4.96, 5.924], [3.09, 1.786, 12.283], [10.445, 3.09, 5.693], [4.702, 3.563, 6.252], [0.371, 5.621, 18.007], [10.252, 8.126, 13.134], [0.171, 5.558, 10.869], [1.22, 3.349, 11.806], [5.014, 9.139, 12.749], [3.872, 2.251, 10.929], [4.748, 3.526, 11.361], [8.954, 1.137, 10.365], [7.493, 2.953, 6.118], [3.905, 5.669, 18.112], [8.07, 6.938, 10.718], [10.289, 8.172, 10.124], [1.163, 2.073, 14.254], [9.209, 6.753, 8.484], [0.376, 6.528, 6.666], [5.028, 0.92, 8.735], [7.516, 9.167, 11.996], [9.854, 1.72, 9.149], [5.696, 10.062, 8.235], [9.309, 6.097, 7.036], [1.32, 4.409, 7.647], [1.828, 5.218, 14.578], [7.354, 10.113, 21.908], [6.011, 3.975, 13.634], [2.1, 2.378, 23.674], [5.604, 3.749, 22.198], [5.632, 3.438, 20.058], [5.915, 4.061, 16.396], [3.856, 6.333, 23.301], [7.888, 8.267, 17.783], [2.104, 3.748, 22.2], [8.795, 9.389, 13.516], [9.103, 8.999, 22.201], [10.342, 10.128, 15.169], [5.607, 5.188, 23.724], [7.504, 1.926, 19.724], [4.524, 4.126, 14.983], [7.353, 7.587, 21.717], [0.356, 6.334, 23.301], [0.351, 7.586, 21.716], [9.104, 7.629, 23.674], [5.577, 0.98, 20.206], [2.047, 9.555, 18.232], [5.606, 10.438, 23.724], [2.126, 4.609, 18.224], [4.409, 9.389, 15.496], [5.651, 8.838, 19.87], [9.244, 3.449, 19.872], [2.101, 7.628, 23.676], [2.256, 8.681, 20.066], [2.103, 8.998, 22.202], [7.356, 6.334, 23.3], [3.849, 7.586, 21.718], [8.648, 5.488, 16.149], [0.354, 1.085, 23.298], [0.354, 10.112, 21.91], [0.257, 1.985, 19.439], [2.086, 6.044, 19.768], [0.25, 8.771, 18.331], [2.727, 5.098, 15.939], [0.35, 2.336, 21.714], [7.157, 5.834, 18.059], [7.424, 8.546, 14.787], [9.042, 4.819, 18.17], [7.385, 7.31, 19.585], [9.104, 10.437, 23.724], [3.848, 2.336, 21.715], [5.551, 4.593, 18.438], [0.356, 4.863, 21.911], [2.105, 10.437, 23.725], [2.045, 3.356, 19.949], [5.601, 2.379, 23.67], [3.641, 8.233, 17.989], [3.774, 7.121, 19.667], [2.107, 5.186, 23.726], [3.854, 1.085, 23.299], [9.101, 2.379, 23.67], [3.854, 4.862, 21.911], [5.602, 7.629, 23.672], [9.104, 3.75, 22.198], [7.17, 0.178, 18.54], [7.355, 1.086, 23.297], [3.853, 10.112, 21.911], [9.165, 0.872, 20.026], [3.863, 3.127, 18.06], [5.604, 9.0, 22.2], [3.738, 1.96, 19.625], [7.35, 2.338, 21.714], [8.869, 2.657, 15.544], [0.126, 1.686, 15.994], [9.105, 5.188, 23.724], [8.911, 8.698, 20.118], [7.355, 4.865, 21.908], [2.0, 0.836, 19.308], [2.007, 0.323, 16.296], [7.162, 2.562, 16.319], [9.264, 3.322, 12.09], [5.209, 6.922, 15.473], [6.287, 1.08, 15.997], [9.025, 6.12, 19.714], [1.959, 9.278, 13.78], [0.314, 7.175, 19.632], [7.387, 7.042, 16.284], [5.584, 8.533, 14.364], [3.702, 7.784, 16.208], [0.36, 4.669, 14.64], [1.867, 8.338, 16.213], [8.98, 4.504, 14.435], [7.534, 3.135, 18.075], [4.401, 0.785, 16.127], [9.996, 0.76, 17.729], [0.659, 3.013, 17.586], [9.044, 9.77, 18.55], [5.597, 6.224, 19.912]]}, "structure_after_r2SCAN": {"cell_angstrom": [10.5, 10.5, 29.0], "elements": "Si O O Si Si O O O O Si O O O Si O Si O Si O O O O Si O Si Si Si Si O O Si O O O Si Si Si Si O O O O Si O O O Si O O O O O O O O Si O O O O O O O O O Si O Si O Si O Si O O O Hf O O Hf O Hf Hf Hf O O Hf Hf O Hf O O O Hf O Hf O O O O O Hf Hf O O Hf O Hf O O O O O O Hf Hf O O Hf O O O O O Hf O Hf O O O Hf O Hf O O O Hf Hf O O Hf O O O O O Ga O O O O O Sc Sc Ga Ga O O Sc O Sc O O Ga O", "tags": "01111010111010101101110001110011001101001000010100111111110111100010000121221121212121122221121111212221221111211112212212112222221221121211212111111111111111111111", "positions_angstrom": [[6.169, 8.598, 8.656], [8.994, 0.868, 12.992], [10.079, 3.303, 9.632], [8.566, 1.868, 11.826], [7.443, 6.183, 11.943], [3.147, 6.063, 6.896], [2.808, 4.333, 13.48], [7.966, 6.501, 6.153], [5.569, 8.351, 10.144], [6.07, 8.563, 11.683], [8.276, 5.998, 13.292], [3.481, 0.656, 8.316], [7.079, 4.783, 11.229], [1.668, 5.991, 7.587], [4.401, 0.176, 18.089], [1.436, 3.488, 6.287], [2.149, 6.887, 13.87], [1.468, 9.727, 15.146], [7.749, 8.847, 8.847], [6.996, 2.235, 11.87], [4.909, 1.146, 10.341], [1.861, 7.671, 11.459], [9.06, 3.06, 6.633], [9.16, 4.525, 7.278], [2.323, 1.757, 8.504], [10.453, 4.007, 11.026], [6.203, 3.651, 11.958], [0.903, 7.015, 10.328], [2.502, 4.258, 5.274], [5.231, 5.897, 5.496], [8.807, 7.829, 9.574], [3.938, 2.497, 14.98], [0.892, 1.212, 9.026], [1.892, 6.64, 9.066], [5.752, 10.221, 18.931], [2.079, 2.872, 13.014], [6.396, 6.218, 6.64], [1.436, 8.057, 12.968], [6.425, 4.864, 7.578], [9.197, 1.808, 7.666], [6.111, 7.034, 12.316], [5.918, 7.503, 7.496], [6.14, 3.351, 7.001], [2.119, 2.193, 6.952], [5.834, 2.175, 8.07], [2.922, 2.756, 9.637], [3.899, 4.96, 5.924], [3.153, 1.905, 12.253], [10.445, 3.09, 5.693], [4.702, 3.563, 6.252], [0.446, 5.61, 17.866], [10.324, 8.17, 13.088], [0.166, 5.619, 10.856], [1.251, 3.415, 11.734], [5.071, 9.277, 12.719], [3.904, 2.315, 10.871], [4.801, 3.607, 11.18], [8.972, 1.158, 10.381], [7.493, 2.953, 6.118], [3.981, 5.571, 17.998], [8.146, 7.013, 10.767], [10.316, 8.232, 10.056], [1.197, 2.235, 14.192], [9.209, 6.753, 8.484], [0.376, 6.528, 6.666], [5.028, 0.92, 8.735], [7.553, 9.232, 11.945], [9.854, 1.72, 9.149], [5.696, 10.062, 8.235], [9.309, 6.097, 7.036], [1.32, 4.409, 7.647], [1.917, 5.393, 14.427], [7.428, 10.041, 21.739], [5.972, 4.061, 13.5], [2.174, 2.306, 23.504], [5.678, 3.677, 22.029], [5.701, 3.356, 19.899], [6.012, 4.112, 16.239], [3.93, 6.261, 23.132], [7.985, 8.208, 17.608], [2.178, 3.676, 22.031], [8.848, 9.438, 13.457], [9.177, 8.927, 22.032], [10.392, 10.192, 15.044], [5.68, 5.115, 23.555], [7.57, 1.856, 19.56], [4.565, 4.252, 14.9], [7.426, 7.515, 21.547], [0.43, 6.262, 23.132], [0.425, 7.514, 21.547], [9.177, 7.557, 23.505], [5.645, 0.9, 20.05], [2.136, 9.519, 18.082], [5.679, 10.366, 23.554], [2.184, 4.575, 18.105], [4.422, 9.45, 15.43], [5.717, 8.773, 19.682], [9.303, 3.382, 19.717], [2.175, 7.556, 23.507], [2.339, 8.625, 19.899], [2.177, 8.926, 22.033], [7.429, 6.262, 23.131], [3.922, 7.514, 21.548], [8.755, 5.438, 16.036], [0.428, 1.013, 23.129], [0.428, 10.04, 21.741], [0.31, 1.926, 19.306], [2.151, 5.991, 19.631], [0.329, 8.768, 18.189], [2.772, 5.246, 15.814], [0.424, 2.264, 21.545], [7.234, 5.802, 17.897], [7.488, 8.623, 14.722], [9.126, 4.779, 18.016], [7.462, 7.259, 19.412], [9.178, 10.365, 23.555], [3.921, 2.264, 21.546], [5.648, 4.547, 18.31], [0.429, 4.791, 21.742], [2.178, 10.364, 23.556], [2.132, 3.303, 19.796], [5.675, 2.307, 23.5], [3.671, 8.135, 17.816], [3.848, 7.052, 19.502], [2.18, 5.114, 23.556], [3.928, 1.013, 23.13], [9.175, 2.307, 23.501], [3.928, 4.79, 21.741], [5.675, 7.557, 23.503], [9.178, 3.678, 22.029], [7.227, 0.123, 18.361], [7.428, 1.014, 23.128], [3.927, 10.04, 21.742], [9.229, 0.801, 19.897], [3.952, 3.032, 17.871], [5.677, 8.928, 22.03], [3.81, 1.898, 19.459], [7.423, 2.266, 21.544], [8.909, 2.703, 15.401], [0.149, 1.715, 15.881], [9.179, 5.116, 23.555], [8.985, 8.637, 19.947], [7.429, 4.793, 21.739], [2.058, 0.793, 19.157], [2.048, 0.416, 16.165], [7.199, 2.589, 16.154], [9.29, 3.381, 12.082], [5.264, 6.966, 15.333], [6.288, 1.127, 15.839], [9.095, 6.062, 19.559], [2.008, 9.441, 13.631], [0.378, 7.138, 19.465], [7.469, 6.976, 16.1], [5.65, 8.652, 14.325], [3.714, 7.791, 16.016], [0.431, 4.914, 14.403], [1.902, 8.434, 16.06], [9.08, 4.522, 14.288], [7.582, 3.101, 17.926], [4.392, 0.892, 16.007], [10.021, 0.761, 17.596], [0.694, 3.016, 17.458], [9.109, 9.72, 18.384], [5.682, 6.152, 19.759]]}, "run_times": ["melt and quench of 2 cells with the learned potential PET-MAD, 64 runs (164 atoms): 2,582 to 6,351 s each on 4 vCPUs (AMD EPYC, Intel Xeon).", "r²SCAN relaxation, 127 runs (164 atoms): 113 to 1,102 s each on 16 vCPUs (AMD EPYC, Intel Xeon).", "HSE06 single point, 4 runs (164 atoms): 692 to 893 s each on 16 vCPUs (AMD EPYC, Intel Xeon)."]}